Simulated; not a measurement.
{"film": "amorphous InGaZnO₄ (cooled at 3 K/ps)", "defect": "two H in an oxygen vacancy", "method": "Plane-wave PAW DFT in VASP 6.6.1, with the potentials In_d, Ga_d_GW, Zn, O and H, at 450 eV, in a periodic amorphous cell of about 72 metal atoms, made self-consistent at the one k-point (¼, ¼, ¼). Each run begins with a rough one in PBEsol, which in a charged cell gives a BRMIX warning, as it starts from neutral atoms. Every run is a single point at a structure that r²SCAN relaxed in our DFT code, in a cell that a learned potential had quenched. A defect's structure is a minimum from a search about one site. It needn't be the lowest there, nor its charge the stable one. The cell has one defect for about 100 O, and a uniform background cancels any charge. Its O are matched to the perfect film's by the least movement, which also names any vacant site, and a distance from the defect is from the nearest of that site and its H. r²SCAN and LAK are meta-GGAs, and HSE06 is a screened hybrid. A quadrupole coupling, as NMR sees it, is C_Q = eQV_zz/h, where V_zz is the largest principal value in size of the electric field gradient at the nucleus, with the atoms at rest and no spin. η is that tensor's asymmetry, from 0 to 1, and near 1 the sign of C_Q means little. Q is 2.85783 for ²H, −25.58 for ¹⁷O, 772 for ¹¹⁵In, 107 for ⁷¹Ga and 122 for ⁶⁷Zn, in mb (Pyykkö, Mol. Phys. 116, 1328, 2018), the last good to 8%. The cores are frozen, so their polarisation is left out. The atoms described are any H, any hydroxyl's O, the nearest metal to any H on metal and, where electrons are trapped, the nearby metal or pair of metals whose spheres gain most s electrons in r²SCAN. Beside an H, those must also match the metals that hold the electrons in our DFT code. If that leaves no O or no metal, the most changed one is added, which is that within 4 Å whose 1s level the defect moves most, up or down. In, Ga and Zn count as bonded to O within 2.65, 2.35 and 2.5 Å, and to H within 2.45, 2.2 and 2.25, and H to O within 1.3.", "film's_making": "The film is modelled by 8 cubic, periodic and stoichiometric cells of 168 atoms, with no surface and no hydrogen of their own. A learned potential cooled each from a melt, at 3 K/ps from 1,900 to 700 K, at no pressure. r²SCAN relaxed the cells to zero pressure, though a cube keeps a shear stress of about 1 GPa, and aged them: it put a vacancy (neutral, and +2) or a proton at each O, or a hydride beside each metal atom, relaxed, undid that and relaxed again, and kept any form that was over 0.04 eV lower with no O–O or metal–metal bond. A wider search can still find lower ones. A sputtered or ALD film isn't made so, and its structure may differ.", "known_errors": "Against PySCF's r²SCAN with all electrons in 11 small molecules, the gradients at In, Ga and Zn were on average 10 to 12% too small with the usual potentials, and 2 to 4% with semicore ones, which free the next s and p shells. With either they were about 4% too small at O, and 3% too large at H. In four cells of amorphous InGaZnO₄, semicore potentials raised In's by 10%, Ga's by 9% and Zn's by 4%. No value here is corrected for that. In five defects' cells with the usual potentials, a cutoff of 600 eV or four k-points moved an element's in r²SCAN by under 1% on average. No larger cell was tried, and no second code has repeated a film.", "lab_check": "Against seven measured couplings of Zn, Ga and O in crystalline oxides and hydroxides, r²SCAN's median miss was 20%, which misses our bar of 15%, LAK's 20% and HSE06's 18%. r²SCAN's were 20 to 26% too small at three Ga, 43% at the one Zn, and up to 17% too large at three O. With semicore potentials, which we tried afterwards, its median miss was 18%. We found none at In or H, or in a film.", "series": "Quadrupole couplings: pairs of H in oxygen vacancies in amorphous InGaZnO₄ (cooled at 3 K/ps)", "cell": {"name": "cell 4, site 88", "atoms_with_no_defect": "In24 Ga24 Zn24 O96", "side_Å": 12.76, "film's_density_g/cm³": 5.88}, "charge": "+2", "hydrogen_is": "one H on metal and a hydroxyl", "metals_about_the_vacant_site_in_the_perfect_film": "In2Ga", "atoms_within_4_Å_of_the_defect_or_described_below,_by_their_numbers_in_this_cell,_xyz_in_Å": "the vacant site: -0.16 -0.26 -0.01; H 167: 0.00 0.00 0.00; H 168: 0.33 -3.87 -1.32; O 132: 0.25 -3.89 -0.35; Ga 47: 0.14 1.33 1.01; In 2: -0.16 -0.04 -2.04; In 20: 1.19 -2.05 0.39; O 120: 0.24 -3.39 -3.55; O 84: -1.51 1.93 0.59; O 122: 1.46 -1.39 -1.63; In 23: -1.85 -4.44 -0.02; O 105: -2.08 -4.53 -2.14; O 103: 2.25 -0.57 1.42; Zn 56: 1.42 -5.13 0.92; O 118: 1.50 1.36 -2.03; O 133: -0.02 -2.10 2.21; Zn 48: 0.40 -5.23 -3.95; O 129: 0.22 1.08 2.82; O 96: 1.47 2.63 0.68; O 99: -2.50 -2.39 0.17; O 152: -1.75 -1.39 -2.58; O 135: -3.37 0.26 -0.50; O 148: 2.67 -3.58 0.98; Ga 33: -3.03 -1.36 -1.29; In 1: -1.81 -3.26 -3.84; O 83: 3.60 -4.84 -1.78; O 110: -0.59 6.02 -3.08; O 128: -1.56 1.46 -2.77; In 0: 1.64 -1.93 -3.95; Zn 62: -2.59 -1.79 2.10; O 101: -1.58 6.17 0.00; Zn 71: 3.80 -3.34 -0.66; In 4: 1.29 -0.77 3.31; In 19: 3.21 0.09 -1.83; In 11: -2.92 2.24 -1.19; Ga 34: 1.42 3.18 -1.71; O 123: 1.80 5.83 0.58; Ga 26: -1.18 5.29 -1.54; O 127: 0.19 -5.06 2.42; Ga 43: 3.36 -4.95 -3.62; O 142: 2.04 -6.09 -4.13", "nuclei": [{"nucleus": "²H of atom 167", "is": "an H on metal", "neighbours_(and_how_many_O_each_metal_has)": "Ga at 1.67 Å (3 O), In at 2.04 Å (5 O), In at 2.40 Å (5 O); nearest O at 2.52 and 2.59 Å", "C_Q_MHz": {"r²SCAN": 0.058, "LAK": 0.061, "HSE06": 0.061}, "η": {"r²SCAN": 0.45, "LAK": 0.45, "HSE06": 0.46}}, {"nucleus": "²H of atom 168", "is": "a hydroxyl's H", "neighbours_(and_how_many_O_each_metal_has)": "nearest O at 0.980 and 2.28 Å; its O has Zn at 2.13 Å (4 O), In at 2.20 Å (6 O), In at 2.20 Å (5 O)", "C_Q_MHz": {"r²SCAN": 0.258, "LAK": 0.258, "HSE06": 0.259}, "η": {"r²SCAN": 0.04, "LAK": 0.04, "HSE06": 0.04}}, {"nucleus": "¹⁷O of atom 132", "is": "a hydroxyl's O", "neighbours_(and_how_many_O_each_metal_has)": "Zn at 2.13 Å (4 O), In at 2.20 Å (6 O), In at 2.20 Å (5 O); H at 0.980 Å", "from_the_defect_Å": 0.98, "in_the_perfect_film": "Zn at 1.96 Å (4 O), In at 2.02 Å (5 O), In at 2.07 Å (6 O)", "moved_from_there_Å": 0.17, "in_the_perfect_film_in_r²SCAN": {"C_Q_MHz": 4.33, "η": 0.82}, "C_Q_MHz": {"r²SCAN": -5.61, "LAK": -5.84, "HSE06": -5.61}, "η": {"r²SCAN": 0.48, "LAK": 0.4, "HSE06": 0.53}}, {"nucleus": "⁷¹Ga of atom 47", "is": "the nearest metal to an H on metal", "neighbours": "O at 1.81, 1.83 and 1.89 Å; H at 1.67 Å; nearest metal Zn at 3.01 Å", "from_the_defect_Å": 1.67, "in_the_perfect_film": "O at 1.82, 1.84, 1.84 and 1.93 Å; nearest metal Zn at 3.05 Å", "moved_from_there_Å": 0.1, "in_the_perfect_film_in_r²SCAN": {"C_Q_MHz": 11.3, "η": 0.97}, "C_Q_MHz": {"r²SCAN": -14.1, "LAK": -14.1, "HSE06": -14.6}, "η": {"r²SCAN": 0.67, "LAK": 0.69, "HSE06": 0.71}}], "other_atoms_within_4_Å": {"columns": "the atom (and its neighbours), its distance from the defect in Å, C_Q in MHz in the perfect film in r²SCAN, the same here in r²SCAN, LAK and HSE06, and η here in r²SCAN", "rows": ["In 2 (5 O and 1 H, was 6 O) 2.04 -226 -156 155 -166 0.99", "In 20 (5 O and 1 H, was 6 O) 2.27 -252 255 253 268 0.44", "O 120 (In2Zn) 2.28 5.13 4.13 3.76 4.35 0.41", "O 84 (InGa2) 2.52 5.38 5.47 5.11 5.67 0.47", "O 122 (In4, was In4Zn) 2.56 -2.33 3.25 3.04 3.40 0.93", "In 23 (6 O, was 5 O) 2.60 -265 117 114 122 0.85", "O 105 (In3) 2.63 3.91 4.41 4.08 4.67 0.46", "O 103 (In3) 2.72 4.22 3.37 3.09 3.61 0.49", "Zn 56 (4 O) 2.80 -17.8 25.1 25.6 26.0 0.65", "O 118 (In2GaZn) 2.87 -2.50 2.55 2.40 2.66 0.81", "O 133 (In2Ga, was In2GaZn) 2.88 -2.53 3.60 3.35 3.82 0.87", "Zn 48 (4 O) 2.96 34.7 31.4 32.1 32.2 0.69", "O 129 (In2GaZn) 3.03 -2.27 -2.52 -2.39 -2.64 0.96", "O 96 (Ga2Zn, was Ga3Zn) 3.09 -2.76 3.69 3.56 3.77 0.85", "O 99 (In2GaZn) 3.16 2.10 2.75 2.54 2.83 0.24", "O 152 (In3Ga) 3.23 4.27 4.77 4.52 4.93 0.10", "O 135 (InGa2) 3.28 6.19 6.04 5.64 6.24 0.15", "O 148 (InGaZn2) 3.30 -3.87 -2.36 -2.23 -2.52 0.79", "Ga 33 (4 O) 3.33 -15.0 -13.6 -13.6 -14.1 0.44", "In 1 (6 O) 3.36 -325 -330 -329 -350 0.80", "O 83 (GaZn2) 3.44 4.04 -3.69 -3.44 -3.83 0.80", "O 110 (Ga2Zn) 3.49 5.19 5.42 5.17 5.55 0.43", "O 128 (In3Zn) 3.50 -2.29 2.64 2.49 2.77 0.91", "In 0 (6 O) 3.52 -110 -138 -139 -146 0.94", "Zn 62 (4 O, was 5 O) 3.56 -20.0 -25.9 -26.4 -27.2 0.60", "O 101 (In2Ga) 3.57 3.60 3.98 3.80 4.11 0.74", "Zn 71 (4 O) 3.58 -24.9 30.7 31.2 31.3 0.88", "In 4 (6 O) 3.63 231 197 197 209 0.63", "In 19 (6 O) 3.70 -233 238 237 -251 0.99", "In 11 (6 O) 3.87 155 193 192 201 0.21", "Ga 34 (4 O, was 5 O) 3.88 17.2 17.7 17.9 18.1 0.48", "O 123 (GaZn2) 3.89 5.82 5.78 5.36 5.94 0.49", "Ga 26 (4 O) 3.91 -19.0 -17.7 -17.6 -18.7 0.75", "O 127 (GaZn2) 3.93 5.32 5.05 4.66 5.25 0.48", "Ga 43 (4 O) 3.95 -14.7 -13.5 -13.5 -14.0 0.42", "O 142 (GaZn2) 3.97 4.55 4.72 4.33 4.90 0.59"]}, "run_times": ["r²SCAN ground state, with core levels and field gradients, in VASP, 2 runs (168 to 169 atoms): 926 to 979 s each on 16 vCPUs (AMD EPYC, Intel Xeon).", "LAK ground state, with core levels and field gradients, in VASP (169 atoms): 552 s on 16 vCPUs (Intel Xeon).", "HSE06 ground state, with core levels and field gradients, in VASP (169 atoms): 4,675 s on 16 vCPUs (Intel Xeon)."]}